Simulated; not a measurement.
{"formula": "NaMnPdO4", "space_group": "Imma", "property": "refractive index and optical absorption", "method": {"name": "r²SCAN+U by independent particles, moved to HSE06's gap, without excitons, local fields, phonons or spin–orbit coupling", "program": "dft", "known_error": "We have no test on magnets, and in our tests on 54 other crystals with direct gaps over 1.2 eV, it missed the refractive index measured below the gap by 3% on average."}, "notes": ["The onsets share the error of HSE06's gap. In our tests on 44 magnetic insulators of 3d metals, HSE06 missed the measured gap, mostly an edge of absorption, by 0.7 eV on average, and was usually too wide.", "Coordinates of k are in the reciprocal axes of the conventional cell.", "The remaining notes are on the crystal's structure and ground state.", "In our tests on oxides, the gap in r²SCAN with a U missed measured ones by 0.5 eV on average, and was about as often too wide as too narrow.", "r²SCAN+U can choose the wrong magnetic order, or give one to a crystal that really has none."], "caution": "Some of these results are doubtful; see the notes after them.", "structure": {"cell": {"a": 5.906, "b": 6.205, "c": 9.074}, "sites": [["Na", "4e", 0, 0.25, 0.6476], ["Mn", "4c", 0.25, 0.25, 0.25], ["Pd", "4a", 0, 0, 0], ["O", "8h", 0, 0.0447, 0.2216], ["O", "8i", 0.2173, 0.25, 0.0064]], "relaxed_in": "r²SCAN+U (U = 1.7 eV on Mn)", "starting_structure": "a calculated one from the Alexandria database"}, "values": {"refractive_index_at_long_wavelengths": 2.37, "electronic_permittivity": 5.6, "refractive_index_at_589_nm": 2.56, "refractive_index_at_589_nm_by_polarisation": {"along a": 2.49, "along b": 2.73, "along c": 2.44}, "birefringence_at_long_wavelengths": 0.28, "birefringence_at_589_nm": 0.29, "abbe_number": null, "onset_of_direct_absorption_at_1_per_μm_eV": 2.47, "onset_above_band_gap_eV": 0.46, "onset_of_direct_absorption_at_10_per_μm_eV": 2.85, "direct_absorption_at_589_nm_per_μm": 0, "efficiency_of_an_ideal_solar_cell_0.5_μm_thick_by_direct_absorption_percent": 10.1}, "ground_state": {"method": "r²SCAN+U", "program": "dft", "energy_above_hull_meV_per_atom": 73, "magnetic_order": "antiferromagnetic"}, "notes_on_the_results": {"notes": ["Every transition is moved up by 1.31 eV, which makes the least direct gap 2.45 eV, as in HSE06. The band gap in HSE06 is 2.01 eV, and without phonons nothing is absorbed between the two.", "The transition across r²SCAN+U's least direct gap, at a point near k = (0.47, 0.33, 0.18), is forbidden or nearly so: its Kane energy 2|p|²/m is under 0.01 eV. No transition at that point up to 3.0 eV higher has a mean Kane energy of 1 eV.", "The polarisations' onsets lie close together: their spread, from where one reaches 1 per μm to where all do, is 0.03 eV.", "Up to 9 eV, the mean ε₂, smoothed by 0.1 eV, has peaks of 1.6 at 2.9 eV and 9.9 at 5.2 eV.", "The mean index rises by 0.2605 from 656 to 486 nm, for an Abbe number of 6.0, which doesn't count, since the crystal absorbs at or near those wavelengths.", "Sunlight (AM1.5G) offers 14.4 mA/cm² above the band gap of 2.01 eV, of which a film 500 nm thick on a mirror, with no reflection at its front, absorbs 6.5 by direct transitions. With only the radiative loss of a perfect absorber with that gap, a film's efficiency would be 10.1%. With so indirect a gap a real film also absorbs with a phonon's help, as silicon does, and could be far more efficient. That is as uncertain as the absorption near the edge.", "The shift exceeds the gap that it corrects, so the strength of the absorption near the edge is uncertain. Where that absorption is strong, the index is uncertain too, even at long wavelengths. In a magnet one shift for all transitions is crude, and those within an ion's own shell, which colour many such crystals, are missing."]}, "run_times": {"this_property": ["HSE06 single point with band energies (14 atoms, 48 k-points, bands at 4 k-points, spin-polarised): 34 s on 16 vCPUs (AMD EPYC).", "r²SCAN+U single point with independent-particle optics (14 atoms, 245 k-points, 125 bands, k·p interpolation between the k-points, spin-polarised): 58 s on 16 vCPUs (Intel Xeon).", "r²SCAN+U single point with independent-particle optics (14 atoms, 245 k-points, 1 k-point for the optics, 38 empty bands, spin-polarised): 45 s on 16 vCPUs (Intel Xeon).", "Together these used 37 vCPU-minutes."]}}